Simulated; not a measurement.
{"formula": "Zn3P2", "space_group": "P4_2/nmc", "property": "an insulator's gap by GW with its levels iterated, and r²SCAN's screening held", "method": {"name": "evGW₀, starting from the crystal as relaxed in r²SCAN", "program": "VASP 6.6.1; our DFT code", "as_run": ["evGW₀, by VASP on top of our DFT code's G₀W₀, on the structure that r²SCAN relaxed in our DFT code, without spin–orbit coupling or phonons. The levels in G are iterated, while the orbitals and the screening stay r²SCAN's."], "by_quantity": ["band gap, least direct gap: evGW₀"], "in_general": "The quasiparticle levels are put back into the Green's function until they reproduce themselves, while the orbitals and the screening stay r²SCAN's. That suits s and p semiconductors, and fails where r²SCAN's bands are poor. Spin–orbit coupling and phonons are left out. On nine simple solids it missed measured gaps, with phonons' effect removed, by 0.1 eV on average and 0.4 at worst. Our DFT code calculates the first step and VASP the further cycles. Our own scripts extrapolate the first step in plane waves and k-points, add the cycles' change, and interpolate onto denser bands."}, "notes": ["evGW₀, by VASP on top of our DFT code's G₀W₀, on the structure that r²SCAN relaxed in our DFT code, without spin–orbit coupling or phonons. The levels in G are iterated, while the orbitals and the screening stay r²SCAN's."], "structure": {"origin_choice": 2, "cell": {"a": 8.03, "c": 11.336}, "sites": [["Zn", "8g", 0.25, 0.0335, 0.1354], ["Zn", "8g", 0.25, 0.5029, 0.3972], ["Zn", "8g", 0.25, 0.5336, 0.8568], ["P", "4c", 0.75, 0.25, 0.0029], ["P", "4d", 0.25, 0.25, 0.4957], ["P", "8f", 0.0038, 0.9962, 0.25]], "relaxed_in": "r²SCAN", "starting_structure": "a measured one from the Crystallography Open Database"}, "values": {"band_gap_by_evGW₀_in_eV": 1.29, "least_direct_gap_by_evGW₀_in_eV": 1.29}, "notes_on_the_results": {"notes": ["Band gap by evGW₀: 1.29 eV, direct, at Γ.", "Between the two edge states r²SCAN gives a gap of 0.68 eV, one step of GW from it gives 1.21 and evGW₀ gives 1.29.", "One step keeps only the share Z of the correction, 0.76 at the top and 0.78 at the bottom, and iterating the levels restores part of the rest.", "Convergence: the first step is our DFT code's, extrapolated in its k-mesh and basis, with a remainder that is fitted to higher cutoffs in small cells. What the cycles add to it is VASP's, on 2 k-points with the screening cut off at 100 eV. The numerical error is about ±0.10 eV, its largest part from the first step's extrapolations."], "on_the_method": {"caveats": ["The numerical error is about ±0.10 eV, its largest part from the first step's extrapolations."], "uncertainty_of_the_calculation": {"band gap": "0.1 eV"}}}, "run_times": {"this_calculation": ["Our DFT code, G₀W₀@r²SCAN quasiparticle energies with their ground state, 4 runs (40 atoms): from 2.2 min (1 k-point, 2,066 bands, 105 eV screening cutoff) to 12 min (1 k-point, 3,798 bands, 165 eV screening cutoff) on 16 vCPUs (AMD EPYC), summing to 31 min.", "Our DFT code, G₀W₀@r²SCAN quasiparticle energies with their ground state (40 atoms, 1 k-point, 1,844 bands, 100 eV screening cutoff): 4.0 min on 4 vCPUs (AMD EPYC).", "Our DFT code, G₀W₀@r²SCAN quasiparticle energies with their ground state (40 atoms, 1 k-point, 7,239 bands, 260 eV screening cutoff): 29 min on 60 vCPUs (AMD EPYC).", "Our DFT code, r²SCAN single point with band energies (40 atoms, 36 k-points, bands at 1 k-point): 37 s on 4 vCPUs (Intel Xeon 6975P-C)."]}}